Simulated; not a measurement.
{"formula": "Cu2Ga2Se3S", "space_group": "C2", "property": "Seebeck coefficient against doping and temperature", "of": {"carriers": "holes"}, "method": {"name": "Boltzmann equation at a constant relaxation time, on r²SCAN's bands with spin–orbit coupling", "program": "The DFT code and BoltzTraP2 26.3.1", "known_error": "In our tests on 18 doped crystals with gaps under 1 eV in r²SCAN, it missed 76 measured coefficients by 24 μV/K in the median, and nine in ten by under 100."}, "notes": ["BoltzTraP2 interpolated the bands from 302 k-points that symmetry leaves distinct, and misses further points near the edges by about 1 meV.", "Each mass is that of one parabolic band with as many holes and the same conductivity or Seebeck coefficient. Those are of the holes alone, and count the undoped crystal's own among them.", "The values without an axis are for grains of all orientations side by side. In so low a symmetry the axes are the conductivity's principal ones, which are found anew at each doping and temperature.", "While one sign of carrier conducts, the coefficient depends on how the relaxation time changes with energy, and not on its length. The second set of values has scattering in proportion to the density of states, which in doped crystals missed measurements by more, nearly always falling short, and sometimes had the wrong sign.", "Doping only moves the Fermi level in the static crystal's bands, which is crude at 10²¹ per cm³. Phonon drag and polarons are left out, and whether the crystal can be so doped or so heated isn't calculated.", "The remaining notes are on the crystal's structure and ground state.", "r²SCAN puts Cu's and Ag's filled d levels too high, so such a compound's gap is typically 0.6 to 1.1 eV too narrow, and can close."], "caution": "Some of these results are doubtful; see the notes after them.", "values": {"net_doping_per_cm3": [1e+18, 1e+19, 1e+20, 1e+21], "seebeck_coefficient_microvolt_per_K": {"300 K": [468, 280, 143, 69], "600 K": [630, 436, 258, 124], "900 K": [225, 512, 330, 164]}, "seebeck_coefficient_with_scattering_by_density_of_states_microvolt_per_K": {"300 K": [359, 174, 49, 25], "600 K": [448, 301, 131, 44], "900 K": [-448, 148, 198, 70]}, "seebeck_coefficient_by_axis_microvolt_per_K": {"best conducting": {"300 K": [447, 259, 123, 62], "600 K": [602, 408, 233, 115], "900 K": [286, 493, 310, 155]}, "second": {"300 K": [496, 306, 154, 71], "600 K": [646, 451, 268, 126], "900 K": [222, 519, 335, 164]}, "third": {"300 K": [505, 318, 179, 77], "600 K": [671, 478, 293, 137], "900 K": [145, 538, 356, 177]}}, "conductivity_over_relaxation_time_1e18_per_ohm_m_s": {"300 K": [0.044, 0.42, 3.5, 27], "600 K": [0.033, 0.32, 3.1, 26], "900 K": [0.049, 0.27, 2.7, 23]}, "conductivity_over_relaxation_time_by_axis_1e18_per_ohm_m_s": {"best conducting": {"300 K": [0.08, 0.75, 5.3, 32], "600 K": [0.048, 0.47, 4.2, 30], "900 K": [0.058, 0.36, 3.4, 27]}, "second": {"300 K": [0.033, 0.32, 3.1, 27], "600 K": [0.029, 0.29, 2.8, 25], "900 K": [0.046, 0.26, 2.5, 23]}, "third": {"300 K": [0.02, 0.2, 2.0, 23], "600 K": [0.021, 0.21, 2.1, 22], "900 K": [0.042, 0.21, 2.1, 20]}}, "undoped_seebeck_coefficient_microvolt_per_K": {"600 K": -444, "900 K": -295}, "undoped_seebeck_coefficient_with_scattering_by_density_of_states_microvolt_per_K": {"600 K": -600, "900 K": -386}, "undoped_seebeck_coefficient_by_axis_microvolt_per_K": {"best conducting": {"600 K": -372, "900 K": -269}, "second": {"600 K": -510, "900 K": -319}, "third": {"600 K": -456, "900 K": -298}}, "undoped_conductivity_over_relaxation_time_1e18_per_ohm_m_s": {"600 K": 0.0033, "900 K": 0.07}, "undoped_conductivity_over_relaxation_time_by_axis_1e18_per_ohm_m_s": {"best conducting": {"600 K": 0.0036, "900 K": 0.073}, "second": {"600 K": 0.0033, "900 K": 0.07}, "third": {"600 K": 0.0031, "900 K": 0.066}}, "undoped_carriers_of_each_sign_per_cm3": {"600 K": 1.4e+16, "900 K": 3.3e+17}, "fermi_level_below_the_valence_band_top_eV": {"300 K": [-0.07, -0.01, 0.08, 0.23], "600 K": [-0.22, -0.1, 0.03, 0.21], "900 K": [-0.41, -0.23, -0.05, 0.17]}, "conductivity_mass_in_electron_masses": {"300 K": [0.64, 0.67, 0.82, 1.0], "600 K": [0.86, 0.87, 0.92, 1.1], "900 K": [1.0, 1.0, 1.1, 1.2]}, "seebeck_mass_in_electron_masses": {"300 K": [0.82, 0.87, 1.2, 2.4], "600 K": [1.5, 1.5, 1.7, 2.4], "900 K": [1.9, 1.9, 2.0, 2.3]}, "highest_power_factor_over_relaxation_time_1e10_W_per_m_K2_s": {"300 K": 13, "600 K": 40, "900 K": 63}, "doping_at_that_power_factor_per_cm3": {"300 K": 1e+21, "600 K": 1e+21, "900 K": 1e+21}, "seebeck_coefficient_at_that_power_factor_microvolt_per_K": {"300 K": 69, "600 K": 124, "900 K": 164}, "with_a_coefficient_of_at_least_100_microvolt_per_K": {"highest_power_factor_over_relaxation_time_1e10_W_per_m_K2_s": {"300 K": 10}, "doping_at_that_power_factor_per_cm3": {"300 K": 3e+20}, "seebeck_coefficient_at_that_power_factor_microvolt_per_K": {"300 K": 101}}, "gap_of_these_bands_eV": 0.72}, "structure": {"cell": {"a": 12.236, "b": 5.542, "c": 5.526, "beta": 116.53}, "sites": [["Cu", "4c", 0.1177, 0, 0.8518], ["Ga", "4c", 0.1232, 0.4804, 0.3787], ["Se", "2a", 0, 0.7396, 0], ["Se", "4c", 0.2502, 0.735, 0.7568], ["S", "2b", 0, 0.2409, 0.5]], "relaxed_in": "r²SCAN", "starting_structure": "a calculated one from the Open Quantum Materials Database"}, "ground_state": {"method": "r²SCAN", "program": "dft", "energy_above_hull_meV_per_atom": 4, "magnetic_order": "none"}, "notes_on_the_results": {"notes": ["The undoped crystal's own electrons and holes change the coefficient by 10 μV/K or more up to 10¹⁸ per cm³ at 900 K, and the second set's often at heavier doping and lower temperature too. Those values hang on the gap, and on giving electrons and holes the same relaxation time. r²SCAN usually makes a gap too narrow. HSE06 gives these bands a gap of 1.51 eV.", "The bands have a gap of 0.72 eV, against a gap of 0.73 eV without spin–orbit coupling.", "Within 0.3 eV of their top, the valence bands have maxima at Γ (one valley), at Γ (one valley, 0.11 eV lower) and at Γ (one valley, 0.20 eV lower).", "The undoped values hang on the gap, and the coefficient above all on the assumption that electrons and holes have the same relaxation time. At 600 K they hold only for a perfect crystal, since a real one's defects can outnumber so few carriers. At 300 K the gap is too wide for the sums to give them.", "The highest power factor is sought among the dopings of 10¹⁷ to 10²¹ per cm³ that give the coefficient the carriers' own sign, and leave the Fermi level within 0.5 eV of the gap. At 300, 600 and 900 K it is still rising at one of those limits. At 300 K its coefficient is under 100 μV/K in size, so the carriers' own conduction of heat would leave a poor thermoelectric."]}, "run_times": {"this_property": ["r²SCAN+SOC single point with band energies, 4 runs (8 atoms, 135 k-points): from 27 s (bands at 14 k-points) to 57 s (bands at 140 k-points) on 16 vCPUs (AMD EPYC), summing to 2.8 min.", "BoltzTraP2, band interpolation and Boltzmann transport (8 atoms, 12 bands, 302 irreducible k-points): 34 s on 4 vCPUs (AMD EPYC).", "BoltzTraP2, band interpolation and search for valleys (8 atoms, 12 bands, 302 irreducible k-points): 27 s on 4 vCPUs (AMD EPYC).", "Together these used 49 vCPU-minutes."]}}